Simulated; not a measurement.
{"material": "amorphous Sb₃₁Ge₇S₅₀Se₁₂", "nominal_atomic_percent": {"Ge": 7.0, "S": 50.0, "Sb": 31.0, "Se": 12.0}, "how_its_cells_were_made": "A learned potential (a NEP) cooled 6 melts of about 100 atoms (starting temperature 1200 K) at 0.7 K/ps, under 0.3 GPa, and another, PET-MAD, annealed them. VASP, in r²SCAN+rVV10 without spin, then relaxed each glass's atoms and volume at 0 K. The melts were cooled under a load, which was chosen to bring six trial glasses near their measured densities. So fast a quench leaves more disorder than a real glass has, and the composition may really crystallise or unmix.", "cell": "Number 1 of 6. One cell's values scatter about the glass's.", "atoms_in_the_cell": {"Ge": 7, "S": 49, "Sb": 30, "Se": 12}, "structure": {"method": "A learned potential's quench, last relaxed in r²SCAN+rVV10 by our DFT code.", "cubic_cell_side_angstrom": 14.062, "positions_angstrom": {"Ge": [[11.68, 1.06, 6.79], [0.93, 11.58, 0.64], [3.69, 13.29, 1.55], [11.61, 1.44, 0.52], [3.43, 12.01, 9.36], [12.64, 6.61, 3.04], [5.04, 0.8, 10.43]], "S": [[7.49, 9.05, 4.63], [3.71, 5.76, 2.99], [4.02, 4.96, 9.09], [5.64, 13.42, 2.6], [4.16, 0.47, 13.81], [7.93, 4.29, 9.81], [2.94, 13.11, 7.51], [12.86, 10.1, 9.9], [0.02, 11.77, 2.68], [8.48, 4.09, 4.4], [6.7, 1.59, 11.65], [4.07, 7.26, 6.22], [7.79, 0.89, 6.32], [7.01, 11.73, 13.79], [2.31, 3.62, 5.65], [10.53, 6.08, 2.66], [12.95, 7.36, 5.1], [2.22, 0.2, 2.85], [10.87, 0.64, 4.76], [10.57, 13.66, 13.77], [4.47, 10.73, 5.24], [1.28, 4.1, 11.01], [13.91, 1.19, 6.85], [13.92, 4.76, 7.92], [2.64, 4.07, 0.21], [2.76, 7.01, 12.12], [11.77, 5.39, 10.31], [6.83, 12.02, 7.42], [6.26, 6.29, 12.11], [5.22, 12.66, 10.52], [7.58, 9.48, 11.06], [13.47, 6.38, 13.24], [9.31, 6.14, 6.87], [10.84, 3.0, 7.5], [6.02, 3.12, 1.52], [1.1, 7.82, 7.8], [10.21, 2.17, 11.21], [3.07, 1.63, 10.98], [2.01, 8.89, 4.03], [0.63, 13.47, 13.58], [9.88, 7.07, 12.79], [6.46, 7.18, 8.81], [12.96, 2.28, 13.08], [12.88, 1.02, 2.31], [6.98, 8.2, 0.71], [10.93, 13.43, 7.96], [1.6, 12.35, 10.59], [0.52, 10.87, 6.38], [8.69, 12.86, 3.04]], "Sb": [[9.66, 8.24, 5.55], [2.21, 6.14, 4.98], [0.83, 1.4, 0.92], [11.41, 5.07, 12.77], [7.48, 10.87, 2.07], [1.83, 6.13, 1.13], [13.16, 9.21, 7.65], [11.23, 13.95, 11.41], [3.9, 3.12, 2.84], [8.29, 1.85, 9.7], [7.94, 6.08, 13.92], [0.56, 6.44, 11.03], [8.97, 10.91, 12.53], [13.91, 3.47, 5.86], [5.04, 13.11, 6.15], [6.35, 9.64, 6.76], [10.66, 3.7, 3.41], [7.47, 1.9, 4.04], [13.72, 9.63, 3.98], [10.98, 11.99, 2.5], [12.55, 3.25, 9.33], [5.83, 8.69, 12.63], [3.57, 4.67, 11.97], [2.86, 2.79, 8.73], [8.93, 7.24, 9.04], [6.43, 0.79, 0.64], [9.33, 13.08, 5.95], [6.31, 4.85, 8.01], [2.63, 9.32, 6.51], [1.01, 10.02, 10.96]], "Se": [[9.73, 2.72, 1.19], [9.12, 12.64, 10.6], [9.85, 9.84, 1.6], [13.76, 10.2, 13.23], [5.25, 1.63, 8.2], [5.24, 2.75, 5.03], [3.23, 11.05, 0.89], [3.87, 9.74, 8.91], [11.54, 10.89, 4.9], [0.04, 4.79, 2.56], [9.23, 9.6, 7.78], [13.17, 8.47, 1.73]]}}, "density": {"method": "The volume that VASP's r²SCAN+rVV10 gave after the learned potential's quench.", "known_error": "It was about 4% under the measured density in 32 chalcogenide glasses and films.", "g_per_cm3": 3.99}, "thermal_conductivity": {"method": "Calculated by the harmonic theory of Allen and Feldman, in r²SCAN+rVV10 without spin, by our plane-wave PAW DFT code. That relaxed the cell's atoms again at its volume, to 0.003 eV/Å, and found its force constants by perturbation theory, at 300 eV and Γ. They were interpolated to 4×4×4 wavevectors, with the long-ranged forces of the Born charges. A mode's diffusivity sums its couplings to the others by the heat flux, and we gave that sum's delta function a Gaussian's standard deviation of 0.49 meV, which is four spacings of the lower half of the modes. The modes have Bose–Einstein statistics, and the structure is frozen at every temperature. Anharmonicity, the long free paths of sound waves, any electrons' heat and a film's interfaces are left out.", "known_error": "It usually reads low, and it failed its check on changes. For about 35 chalcogenide glasses and films at room temperature, it gave a median of about 0.75 of the measured value, and 0.6 to 1.15 for eight in ten. Most bulk selenides read about 0.7, as did Ge₂Sb₂Te₅, the best-measured film, while one laboratory's films and two Te-rich glasses mostly read high. It followed the changes among bulk Ge–Ga–Se glasses, but among like tellurides it did worse than assuming none. Other temperatures are unchecked, and many such glasses soften or crystallise below 600 K.", "at_300_k_w_per_m_k": 0.185, "along_x_y_and_z_at_300_k_w_per_m_k": [0.191, 0.188, 0.175], "by_temperature_w_per_m_k": {"100 K": 0.152, "150 K": 0.169, "200 K": 0.177, "250 K": 0.182, "300 K": 0.185, "400 K": 0.188, "500 K": 0.189, "600 K": 0.19}}, "dielectric_response": {"method": "Perturbation theory in r²SCAN+rVV10 by our DFT code, on one shifted k-point, with the ions' part from the harmonic modes at Γ. One soft mode can dominate that part in a cell.", "known_error": "These weren't checked against measurements, and defect levels in a quenched cell's gap can inflate them. In 99 chalcogenide cells the electronic constant was a median 6% above that of a method in VASP, and the static one 9%. In this cell, the program warned that the k-points may be too few for this response.", "electronic_dielectric_constant": 8.16, "static_dielectric_constant": 19.7, "mean_born_charges_e": {"Ge": 2.7, "S": -1.95, "Sb": 3.21, "Se": -1.66}}, "run_times": ["r²SCAN+rVV10 relaxation, perturbation theory with a field and Allen–Feldman sums in our DFT code (98 atoms): 680 s on 16 vCPUs (AMD EPYC)."]}